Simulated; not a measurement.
{"material": "amorphous Zn₀.₇Y₀.₃O₀.₇N₀.₃ on 4H-SiC", "family": "amorphous insulators on GaN and silicon carbide", "design": {"channel": "4H-SiC", "host": "Zn", "guest": "Y", "share": 0.3, "nitrogen": 0.3}, "what": "one cell of amorphous Zn₀.₇Y₀.₃O₀.₇N₀.₃", "formula": "Y19Zn44N19O44", "method": "Quenched from the melt with the learned potential PET-MAD, which also gave the vibrations, and relaxed with its cell in r²SCAN (our DFT code). The gap with vibrations is from one snapshot, so its difference from the gap at rest is noisy. A gap is at Γ. It passes over one filled level for every 20 anions, and up to as many empty ones that are spread over fewer than ten atoms. The optical permittivity is from r²SCAN in VASP.", "check_against_measurements": {"summary": "Barriers for holes were compared with 18 photoemission values from three groups, mostly of simple oxides on GaN. A change of insulator within one group's values was 0.63 eV off, against 1.03 eV for predicting no change, but among the metal oxides alone it was hardly better than predicting no change. Barriers for electrons failed the same check (1.6 eV off, no better than no change), and oxynitrides, the interface's own dipole and the other properties are unchecked.", "properties": {"barrier for holes": {"bar": "missed, with an error in a change of 0.63 eV, where 0.5 was allowed and predicting no change gives 1.03", "least_change_taken_as_resolved": "0.65 eV"}}, "failed": {"barrier for electrons": "an error in a change of 1.63 eV, against a bar of 0.50 and 1.60 for predicting no change"}}, "caveats": ["The hybrid's gaps of these glasses can miss those of real films by about 2 eV either way. Silica's is 9.9 eV against a measured 8.9 (Afanas'ev and Stesmans, 2000), and MgO's barriers on GaN are 2.3 eV for holes and 0.1 for electrons, against a measured 1.2 and 2.8 (Supardan and colleagues, 2019)."], "caution": "Some of these results are doubtful; see the notes after them.", "quench_ps": 14.1, "partly_crystallised": false, "density_g_cm3": 5.192, "optical_permittivity_zz": 4.724, "gap_ev": {"r2scan": 1.628, "hse06": 2.547, "dielectric_dependent_pbe0": 2.96, "dielectric_dependent_pbe0_with_vibrations": 2.783}, "cations": {"Y": {"anions_around": 6.053, "median_bond_angstrom": 2.318}, "Zn": {"anions_around": 3.455, "median_bond_angstrom": 1.983}}, "largest_force_left_ev_angstrom": 0.026, "structure_from_learned_potential": {"lattice_angstrom": [[12.07, 0.0, 0.0], [0.0, 12.07, 0.0], [0.0, 0.0, 12.07]], "sites_fractional": [["Zn", 0.0494, 0.5839, 0.056], ["O", 0.5001, 0.7612, 0.7043], ["N", 0.8034, 0.1399, 0.8241], ["Zn", 0.958, 0.2942, 0.1308], ["N", 0.327, 0.4881, 0.1591], ["O", 0.9244, 0.7586, 0.3533], ["O", 0.8167, 0.7575, 0.798], ["Zn", 0.0743, 0.8307, 0.9921], ["N", 0.2629, 0.6405, 0.6833], ["Zn", 0.0752, 0.7334, 0.283], ["O", 0.5521, 0.7084, 0.9722], ["N", 0.2343, 0.9349, 0.7101], ["N", 0.7222, 0.7817, 0.1399], ["N", 0.7763, 0.5824, 0.97], ["Zn", 0.8865, 0.2574, 0.7661], ["O", 0.4941, 0.9333, 0.8805], ["Zn", 0.3358, 0.9898, 0.5963], ["Y", 0.1359, 0.5876, 0.5438], ["Zn", 0.0492, 0.4765, 0.3332], ["Zn", 0.6159, 0.5758, 0.897], ["O", 0.1149, 0.1838, 0.501], ["Zn", 0.302, 0.3199, 0.1858], ["Zn", 0.4559, 0.2089, 0.6743], ["Y", 0.8337, 0.7721, 0.9902], ["Zn", 0.6227, 0.3547, 0.0589], ["Zn", 0.7345, 0.2529, 0.5664], ["Y", 0.9581, 0.111, 0.5389], ["Zn", 0.2362, 0.8572, 0.3772], ["O", 0.4837, 0.8263, 0.386], ["Y", 0.3115, 0.3839, 0.4783], ["Y", 0.5895, 0.4504, 0.5341], ["Y", 0.0592, 0.0844, 0.9174], ["Zn", 0.23, 0.5822, 0.2435], ["O", 0.2053, 0.5123, 0.3909], ["Zn", 0.2523, 0.789, 0.6831], ["Zn", 0.6501, 0.044, 0.2673], ["Y", 0.5851, 0.8889, 0.0448], ["N", 0.6501, 0.53, 0.7471], ["O", 0.9906, 0.6744, 0.6099], ["O", 0.5422, 0.1102, 0.3707], ["Zn", 0.1229, 0.2535, 0.3414], ["N", 0.2829, 0.2604, 0.3313], ["Y", 0.3007, 0.4627, 0.7537], ["N", 0.0656, 0.678, 0.9276], ["Zn", 0.8842, 0.6359, 0.4837], ["O", 0.6908, 0.8992, 0.6642], ["Y", 0.817, 0.961, 0.7817], ["N", 0.2354, 0.7596, 0.2363], ["O", 0.0025, 0.4218, 0.0314], ["N", 0.9237, 0.4142, 0.7717], ["Zn", 0.4019, 0.7681, 0.268], ["Zn", 0.4607, 0.4781, 0.2532], ["O", 0.4148, 0.3205, 0.7988], ["Y", 0.8514, 0.8912, 0.2374], ["Y", 0.7669, 0.122, 0.0172], ["O", 0.1801, 0.9557, 0.0096], ["O", 0.1803, 0.4165, 0.6143], ["O", 0.324, 0.2283, 0.5791], ["Zn", 0.7987, 0.5028, 0.8156], ["Zn", 0.8831, 0.6162, 0.2576], ["O", 0.2276, 0.1262, 0.8454], ["Zn", 0.8873, 0.3566, 0.4163], ["Y", 0.7879, 0.9167, 0.5044], ["Zn", 0.0813, 0.9705, 0.6963], ["O", 0.1797, 0.3463, 0.8363], ["O", 0.9924, 0.9201, 0.859], ["O", 0.9536, 0.1696, 0.0299], ["Zn", 0.5918, 0.0889, 0.5357], ["Zn", 0.5501, 0.403, 0.764], ["Y", 0.9873, 0.7499, 0.7657], ["Zn", 0.8475, 0.4639, 0.0374], ["O", 0.5636, 0.3455, 0.213], ["O", 0.0293, 0.1292, 0.7274], ["O", 0.6979, 0.9041, 0.3504], ["Zn", 0.4277, 0.6396, 0.6173], ["Zn", 0.9511, 0.4328, 0.6183], ["O", 0.7506, 0.9412, 0.9549], ["O", 0.4214, 0.839, 0.1194], ["Y", 0.674, 0.7092, 0.6702], ["O", 0.3136, 0.7775, 0.9263], ["Zn", 0.2592, 0.8618, 0.1121], ["N", 0.9607, 0.4956, 0.4708], ["O", 0.5879, 0.0596, 0.1127], ["Zn", 0.9052, 0.1371, 0.2901], ["Zn", 0.6657, 0.2136, 0.7949], ["O", 0.7236, 0.3594, 0.4308], ["O", 0.5427, 0.4916, 0.0208], ["Zn", 0.4952, 0.1727, 0.058], ["O", 0.3315, 0.5463, 0.9156], ["Zn", 0.2996, 0.2514, 0.9109], ["O", 0.761, 0.73, 0.5108], ["N", 0.3691, 0.2627, 0.0506], ["Y", 0.1727, 0.235, 0.6793], ["N", 0.6076, 0.2847, 0.6596], ["O", 0.9615, 0.8378, 0.1047], ["Zn", 0.3905, 0.4208, 0.0132], ["Zn", 0.0409, 0.4057, 0.8777], ["Zn", 0.4479, 0.9786, 0.3935], ["N", 0.2969, 0.9831, 0.4405], ["O", 0.8945, 0.2781, 0.5747], ["N", 0.9755, 0.2819, 0.294], ["O", 0.5658, 0.6298, 0.521], ["O", 0.1388, 0.7535, 0.4509], ["O", 0.7977, 0.0694, 0.1973], ["Zn", 0.2168, 0.6594, 0.8687], ["Y", 0.3131, 0.9676, 0.8779], ["O", 0.7808, 0.3485, 0.1273], ["Zn", 0.4576, 0.7677, 0.8535], ["Y", 0.6593, 0.6124, 0.1233], ["O", 0.6245, 0.2321, 0.9577], ["Y", 0.3949, 0.6507, 0.0581], ["O", 0.508, 0.6395, 0.2309], ["N", 0.9489, 0.9236, 0.6178], ["N", 0.0349, 0.5852, 0.2143], ["Zn", 0.268, 0.136, 0.436], ["Zn", 0.0175, 0.8261, 0.5136], ["O", 0.7371, 0.5638, 0.2836], ["Zn", 0.4831, 0.2541, 0.3259], ["N", 0.4774, 0.0506, 0.637], ["Zn", 0.5446, 0.9377, 0.7231], ["Y", 0.629, 0.7252, 0.3704], ["O", 0.4759, 0.4033, 0.4018], ["O", 0.423, 0.4711, 0.6159], ["Zn", 0.711, 0.392, 0.2739], ["O", 0.751, 0.095, 0.5286], ["O", 0.9236, 0.0093, 0.3864]]}, "structure_after_r2scan": {"lattice_angstrom": [[12.327, 0.087, 0.003], [0.087, 12.003, 0.159], [0.003, 0.159, 11.968]], "sites_fractional": [["Zn", 0.0596, 0.5802, 0.0579], ["O", 0.5005, 0.7607, 0.7033], ["N", 0.7971, 0.1406, 0.8218], ["Zn", 0.9497, 0.286, 0.1298], ["N", 0.3346, 0.4909, 0.162], ["O", 0.9317, 0.7539, 0.3538], ["O", 0.8142, 0.7556, 0.7959], ["Zn", 0.0705, 0.8237, 0.9911], ["N", 0.2662, 0.645, 0.6856], ["Zn", 0.0841, 0.7319, 0.2904], ["O", 0.5558, 0.7098, 0.9701], ["N", 0.2332, 0.9426, 0.705], ["N", 0.7193, 0.7795, 0.1428], ["N", 0.7721, 0.5805, 0.9703], ["Zn", 0.8839, 0.2581, 0.7691], ["O", 0.4887, 0.9349, 0.8779], ["Zn", 0.3311, 0.0092, 0.59], ["Y", 0.1431, 0.5928, 0.5507], ["Zn", 0.0646, 0.4849, 0.344], ["Zn", 0.6161, 0.5755, 0.8965], ["O", 0.1035, 0.1817, 0.5057], ["Zn", 0.2955, 0.3228, 0.1913], ["Zn", 0.4536, 0.2102, 0.6699], ["Y", 0.8264, 0.7708, 0.9895], ["Zn", 0.6261, 0.3561, 0.054], ["Zn", 0.7302, 0.2513, 0.5703], ["Y", 0.9501, 0.1123, 0.5443], ["Zn", 0.2422, 0.8642, 0.375], ["O", 0.4892, 0.84, 0.3757], ["Y", 0.3083, 0.3792, 0.4747], ["Y", 0.5824, 0.4521, 0.5356], ["Y", 0.0574, 0.079, 0.9196], ["Zn", 0.2429, 0.5885, 0.2463], ["O", 0.2148, 0.5276, 0.3983], ["Zn", 0.2535, 0.7957, 0.6759], ["Zn", 0.6509, 0.0329, 0.2636], ["Y", 0.5826, 0.8892, 0.0411], ["N", 0.6482, 0.5258, 0.7472], ["O", 0.9949, 0.6742, 0.6097], ["O", 0.5602, 0.1109, 0.373], ["Zn", 0.0855, 0.2652, 0.3464], ["N", 0.2353, 0.2789, 0.3307], ["Y", 0.3027, 0.4592, 0.7555], ["N", 0.072, 0.6728, 0.924], ["Zn", 0.8912, 0.6393, 0.483], ["O", 0.6879, 0.8981, 0.6626], ["Y", 0.8125, 0.962, 0.7797], ["N", 0.2401, 0.7627, 0.2406], ["O", 0.0057, 0.4186, 0.0363], ["N", 0.9246, 0.4144, 0.7759], ["Zn", 0.4061, 0.7711, 0.2666], ["Zn", 0.4659, 0.4738, 0.2542], ["O", 0.4151, 0.3169, 0.8009], ["Y", 0.8526, 0.8835, 0.236], ["Y", 0.7643, 0.1237, 0.0146], ["O", 0.1758, 0.9482, 0.0065], ["O", 0.1829, 0.4174, 0.6152], ["O", 0.3167, 0.2237, 0.5819], ["Zn", 0.7962, 0.5003, 0.8163], ["Zn", 0.8959, 0.6116, 0.2534], ["O", 0.2239, 0.1271, 0.8506], ["Zn", 0.8775, 0.363, 0.4219], ["Y", 0.7922, 0.9116, 0.5055], ["Zn", 0.0798, 0.9698, 0.6986], ["O", 0.1806, 0.3467, 0.8388], ["O", 0.9877, 0.9172, 0.8603], ["O", 0.9501, 0.1645, 0.0268], ["Zn", 0.5989, 0.0826, 0.5409], ["Zn", 0.5483, 0.4001, 0.769], ["Y", 0.9821, 0.7482, 0.7662], ["Zn", 0.8565, 0.4653, 0.0308], ["O", 0.584, 0.362, 0.2135], ["O", 0.0257, 0.1296, 0.7322], ["O", 0.7035, 0.8996, 0.3515], ["Zn", 0.4274, 0.6411, 0.6194], ["Zn", 0.9532, 0.4337, 0.6206], ["O", 0.7442, 0.9401, 0.9515], ["O", 0.4203, 0.8362, 0.1127], ["Y", 0.6719, 0.7079, 0.6696], ["O", 0.3148, 0.7756, 0.9228], ["Zn", 0.2606, 0.8585, 0.1088], ["N", 0.9622, 0.4933, 0.4701], ["O", 0.5857, 0.0568, 0.1135], ["Zn", 0.888, 0.129, 0.2952], ["Zn", 0.6603, 0.2133, 0.795], ["O", 0.7083, 0.3481, 0.423], ["O", 0.5409, 0.4935, 0.0213], ["Zn", 0.4931, 0.1734, 0.0606], ["O", 0.3358, 0.5447, 0.9143], ["Zn", 0.2962, 0.2494, 0.9178], ["O", 0.7618, 0.7247, 0.5109], ["N", 0.3672, 0.263, 0.0584], ["Y", 0.1688, 0.234, 0.6803], ["N", 0.6018, 0.286, 0.6579], ["O", 0.9554, 0.8286, 0.1003], ["Zn", 0.3926, 0.4191, 0.0157], ["Zn", 0.0433, 0.4036, 0.8802], ["Zn", 0.4499, 0.9934, 0.3921], ["N", 0.2996, 0.9948, 0.4298], ["O", 0.8847, 0.2817, 0.5784], ["N", 0.9406, 0.2767, 0.2957], ["O", 0.564, 0.6338, 0.5196], ["O", 0.1442, 0.7644, 0.4553], ["O", 0.7956, 0.0599, 0.1921], ["Zn", 0.2201, 0.6598, 0.8638], ["Y", 0.3096, 0.966, 0.8747], ["O", 0.7839, 0.3384, 0.1086], ["Zn", 0.4572, 0.7695, 0.8528], ["Y", 0.6598, 0.6088, 0.1263], ["O", 0.6179, 0.2317, 0.9577], ["Y", 0.401, 0.6481, 0.0547], ["O", 0.5128, 0.6386, 0.2363], ["N", 0.9485, 0.9214, 0.623], ["N", 0.047, 0.5875, 0.2172], ["Zn", 0.2448, 0.1397, 0.4137], ["Zn", 0.0224, 0.8327, 0.5158], ["O", 0.7558, 0.5551, 0.2755], ["Zn", 0.5632, 0.2683, 0.3474], ["N", 0.4766, 0.0517, 0.6307], ["Zn", 0.5403, 0.9345, 0.7188], ["Y", 0.6279, 0.7302, 0.3683], ["O", 0.4741, 0.3923, 0.404], ["O", 0.421, 0.4733, 0.6142], ["Zn", 0.7378, 0.3901, 0.2603], ["O", 0.7539, 0.0918, 0.5366], ["O", 0.9196, 0.0025, 0.3917]]}, "notes_on_the_results": {"known_limit": "Against 12 measured cases on GaN and SiC, ten of this method's conduction edges were within about 0.8 eV, as often high as low. MgO's was about 3 eV too low, and that of an oxide of Al and Ti 1.5 eV too high. So a change in the barrier for electrons between insulators was no better than predicting none. "}, "run_times": ["r²SCAN and HSE06 on the channel's crystal in our DFT code (8 atoms): 8 s on 16 vCPUs (Intel Xeon).", "melt, quench and vibrations of the glass with PET-MAD, 6 runs (126 atoms): 3,114 to 3,399 s each on 4 vCPUs (AMD EPYC).", "r²SCAN relaxation of the glass in our DFT code, 6 runs (126 atoms): 199 to 712 s each on 16 vCPUs (AMD EPYC, Intel Xeon).", "levels of the glass in our DFT code, once with HSE06 and twice with dielectric-dependent PBE0, 6 runs (126 atoms): 423 to 978 s each on 16 vCPUs (AMD EPYC, Intel Xeon).", "melt and quench of the insulator on the channel with PET-MAD, 10 runs (298 atoms): 937 to 2,145 s each on 16 vCPUs (AMD EPYC).", "r²SCAN relaxation of the stack in our DFT code, 10 runs (394 atoms): 238 to 745 s each on 16 vCPUs (AMD EPYC, Intel Xeon)."]}